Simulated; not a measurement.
{"formula": "Rb3Tb2YO6", "space_group": "C2/m", "property": "refractive index and optical absorption", "method": {"name": "r²SCAN by independent particles, moved to HSE06's gap, without excitons, local fields, phonons or spin–orbit coupling", "program": "our DFT code", "known_error": "We have no test with 4f electrons held in the core, and in our tests on 54 other crystals with direct gaps over 1.2 eV, it missed the refractive index measured below the gap by 3% on average."}, "notes": ["The 4f electrons of Tb are held in the core, so every transition from or to them is missing, and the real crystal can absorb light below these onsets.", "Coordinates of k are in the reciprocal axes of the conventional cell.", "The remaining notes are on the crystal's structure and ground state.", "Tb is calculated as trivalent, with its 4f electrons held in the core, so their moment and levels are left out. Its PAW file is pslibrary's, regenerated with an added f projector that was set by agreement with VASP.", "Tb's filled 4f level can really lie above the anions' bands, and narrow the gap greatly.", "The gap in r²SCAN is usually too narrow, unless a real 4f level lies inside it."], "structure": {"cell": {"a": 6.054, "b": 10.485, "c": 6.82, "beta": 107.21}, "sites": [["Rb", "2a", 0, 0, 0], ["Rb", "4g", 0, 0.3333, 0], ["Tb", "4h", 0, 0.1667, 0.5], ["Y", "2d", 0, 0.5, 0.5], ["O", "4i", 0.2268, 0, 0.6765], ["O", "8j", 0.2248, 0.334, 0.6764]], "relaxed_in": "r²SCAN", "starting_structure": "a calculated one from the Alexandria database"}, "values": {"refractive_index_at_long_wavelengths": 1.83, "electronic_permittivity": 3.35, "refractive_index_at_589_nm": 1.86, "refractive_index_at_589_nm_by_polarisation": {"perpendicular to the ab plane": 1.81, "along a": 1.88, "along b": 1.88}, "birefringence_at_long_wavelengths": 0.063, "birefringence_at_589_nm": 0.067, "abbe_number": 41, "onset_of_direct_absorption_at_1_per_μm_eV": 5.23, "onset_above_band_gap_eV": 0.15, "onset_of_direct_absorption_at_10_per_μm_eV": 5.55, "direct_absorption_at_589_nm_per_μm": 0, "efficiency_of_an_ideal_solar_cell_0.5_μm_thick_by_direct_absorption_percent": 0.0}, "ground_state": {"method": "r²SCAN", "program": "our DFT code", "energy_above_hull_meV_per_atom": 0, "magnetic_order_without_4f_moments": "none"}, "notes_on_the_results": {"notes": ["Every transition is moved up by 1.00 eV, which makes the least direct gap 5.15 eV, as in HSE06. The band gap in HSE06 is 5.08 eV, and without phonons nothing is absorbed between the two.", "The transition across r²SCAN's least direct gap, at the zone-boundary point k = (0.5, 0.5, −0.5), is weak: its Kane energy 2|p|²/m is 0.10 eV, as a mean over polarisations. That is summed over the 2 transitions within about 0.03 eV of the lowest. The first transition at that point whose mean Kane energy is 1 eV or more lies 2.80 eV higher.", "The polarisations' onsets lie close together: their spread, from where one reaches 1 per μm to where all do, is 0.05 eV.", "Up to 12 eV, the mean ε₂, smoothed by 0.1 eV, has peaks of 3.1 at 7.9 eV and 4.9 at 9.6 eV.", "The onsets share the error of HSE06's gap. In our tests on crystals other than halides to which it gave 4 to 6 eV, HSE06 missed 14 measured band gaps by 0.4 eV on average, nearly always too narrow, and 28 edges of absorption by as much, either way."]}, "run_times": {"this_property": ["Our DFT code, HSE06 single point with band energies (12 atoms, 3×3×3 k-mesh, bands at 7 k-points): 1.9 min on 16 vCPUs (Intel Xeon).", "Our DFT code, r²SCAN single point with independent-particle optics (12 atoms, 100 k-points, 105 bands, k·p interpolation between the k-points): 1.9 min on 4 vCPUs (Intel Xeon).", "Our DFT code, r²SCAN single point with independent-particle optics (12 atoms, 100 k-points, 1 k-point for the optics, 39 empty bands): 26 s on 4 vCPUs (Intel Xeon).", "Together these used 40 vCPU-minutes."]}}